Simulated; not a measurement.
{"formula": "Mg3BN3", "space_group": "P6_3/mmc", "property": "surface energy and band edges", "of": {"face": "(1 0 -1 1)", "terminations": ["N, with B at 0.25 Å beneath it as cut", "Mg, with Mg at 0.12 Å and 2 N at 0.50 Å beneath it as cut"]}, "method": {"name": "r²SCAN on a slab", "program": "dft"}, "notes": ["The cut breaks 13.9 Mg–N (2.04 to 2.66 Å) bonds per nm², for the two new faces together.", "The slab's two sides differ, so its energy and stress are their means, and any pair of numbers is in the order of the terminations.", "The slab is bare and stoichiometric. A learned potential (PET-OMat) chose its cut.", "The remaining notes are on the crystal's structure and ground state.", "The gap in r²SCAN is typically 20 to 30% too narrow, by our tests."], "caution": "Some of these results are doubtful; see the notes after them.", "structure": {"cell": {"a": 3.535, "c": 16.005}, "sites": [["Mg", "2b", 0, 0, 0.25], ["Mg", "4f", "1/3", "2/3", 0.1227], ["B", "2a", 0, 0, 0], ["N", "2c", "1/3", "2/3", 0.25], ["N", "4e", 0, 0, 0.0837]], "relaxed_in": "r²SCAN", "starting_structure": "a measured one from the Crystallography Open Database", "slab": {"atoms": 84, "thickness_A": 18.0, "surface_cell": {"a": 3.53, "b": 16.39, "gamma": 83.8}}}, "values": {"mean_surface_energy_J_per_m2": null, "ionisation_energy_eV": null, "electron_affinity_eV": null}, "ground_state": {"method": "r²SCAN", "program": "dft", "energy_above_hull_meV_per_atom": 16, "magnetic_order": "none"}, "notes_on_the_results": {"notes": ["As cut, the slab has an electric field inside, from a polar cut or from charge that passes between its sides, and it wasn't relaxed. Another termination of this face needn't have one. Such a field tilts a slab's levels, and makes its energy depend on its thickness. So its figures are unreliable, and none is given as a value.", "The remaining notes are on the crystal's structure and ground state.", "Only estimates put some other structures of this formula higher, so one may still be lower. They rest partly on a stored DFT result in the DFT code's r²SCAN+rVV10, shifted by a fit to the scale of the DFT code's r²SCAN, and partly on a structure that a learned potential relaxed, and DFT didn't."], "on_the_method": {"known_error": "None applies, since it gives no value."}}, "run_times": {"this_property": ["The learned potential PET-OMat, first guess at the structure, which DFT may not use (14 atoms): 8 s on 4 vCPUs (Intel Xeon).", "The learned potential PET-OMat, screening and relaxations of candidate slabs, 4 runs (at most 128 atoms): from 64 s (1 face) to 12 min (15 faces) on 16 vCPUs, summing to 19 min.", "r²SCAN relaxation in a fixed cell, 7 runs (cell with vacuum): from 54 s (56 atoms, 5 k-points, 4 steps) to 8.3 h (168 atoms, 18 k-points, 15 steps) on 16 vCPUs (AMD EPYC), summing to 9.1 h.", "r²SCAN single point, 14 runs: from 3 s (14 atoms, 1,280 k-points) to 15 min (112 atoms, 32 k-points, cell with vacuum) on 16 vCPUs, summing to 50 min.", "r²SCAN single point, 7 runs: from 7 s (14 atoms, 72 k-points) to 44 s (28 atoms, 36 k-points, cell with vacuum) on 4 vCPUs, summing to 2.4 min.", "r²SCAN single point, 2 runs (168 atoms, 32 k-points, cell with vacuum): 20 to 23 min each on 32 vCPUs (AMD EPYC).", "r²SCAN single point with band energies, 2 runs (cell with vacuum): 2.1 min (84 atoms, 12 k-points, bands at 23 k-points) and 4.5 min (126 atoms, 8 k-points, bands at 14 k-points) on 16 vCPUs (AMD EPYC).", "r²SCAN single point with band energies, 2 runs (14 atoms, bands at 1 k-point): 2 s (72 k-points) and 3 s (98 k-points) on 4 vCPUs (AMD EPYC).", "r²SCAN single point with band energies (168 atoms, 32 k-points, bands at 17 k-points, cell with vacuum): 35 min on 32 vCPUs (AMD EPYC).", "HSE06 single point, 3 runs: from 12 s (14 atoms, 98 k-points) to 21 min (84 atoms, 2 k-points, cell with vacuum) on 16 vCPUs (AMD EPYC), summing to 26 min.", "HSE06 single point (112 atoms, 6 k-points, cell with vacuum): 82 min on 32 vCPUs (AMD EPYC).", "Together these used 258 vCPU-hours.", "These runs were for 5 cuts of its faces together."]}}